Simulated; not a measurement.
{"formula": "CsSmS2", "space_group": "P6_3/mmc", "property": "Seebeck coefficient against doping and temperature", "of": {"carriers": "electrons"}, "method": {"name": "Boltzmann equation at a constant relaxation time, on HSE06's bands without spin–orbit coupling, as our own script fitted them to its levels and r²SCAN's", "program": "Our DFT code and BoltzTraP2 26.3.1", "known_error": "In our only tests with gaps over 1 eV in r²SCAN, on three oxides and TiCoSb, whose gaps reach 2.2 eV, it fell short of all 14 measured coefficients, typically by a third. Those tests were with spin–orbit coupling. Our checks add no k-points between the lines that a note describes, so a value can occasionally be off by several times what they show, above all where many bands cross near an edge, as in a supercell."}, "notes": ["Each mass is that of one parabolic band with as many electrons and the same conductivity or Seebeck coefficient.", "The values without an axis are for grains of all orientations side by side.", "While one sign of carrier conducts, the coefficient depends on how the relaxation time changes with energy, and not on its length. The second set of values has scattering in proportion to the density of states, which in doped crystals missed measurements by more, nearly always falling short, and sometimes had the wrong sign.", "The highest power factor is sought among the dopings of 10¹⁷ to 10²¹ per cm³ that give the coefficient the carriers' own sign, and leave the Fermi level within 0.5 eV of the gap.", "Doping only moves the Fermi level in the static crystal's bands, which is crude at 10²¹ per cm³. Phonon drag and polarons are left out, and whether the crystal can be so doped or so heated isn't calculated.", "The remaining notes are on the crystal's structure and ground state.", "Sm is calculated as trivalent, with its 4f electrons held in the core, so their moment and levels are left out. Its PAW file is pslibrary's, regenerated with an added f projector that was set by agreement with VASP.", "Sm's empty 4f level may really lie below the conduction band, and narrow the gap.", "The gap in r²SCAN+rVV10 is usually too narrow, unless a real 4f level lies inside it."], "caution": "Some of these results are doubtful; see the notes after them.", "structure": {"cell": {"a": 4.144, "c": 16.063}, "sites": [["Cs", "2c", "1/3", "2/3", 0.25], ["Sm", "2a", 0, 0, 0], ["S", "4f", "1/3", "2/3", 0.5934]], "relaxed_in": "r²SCAN+rVV10", "starting_structure": "a calculated one from the Open Quantum Materials Database"}, "values": {"net_doping_per_cm3": [1e+18, 1e+19, 1e+20, 1e+21], "seebeck_coefficient_microvolt_per_K": {"300 K": [-514, -318, -139, -37], "600 K": [-606, -408, -218, -72], "900 K": [-660, -462, -268, -103]}, "seebeck_coefficient_with_scattering_by_density_of_states_microvolt_per_K": {"300 K": [-469, -274, -103, -21], "600 K": [-557, -360, -172, -41], "900 K": [-608, -411, -218, -62]}, "seebeck_coefficient_by_axis_microvolt_per_K": {"a": {"300 K": [-515, -319, -139, -39], "600 K": [-606, -409, -218, -77], "900 K": [-663, -465, -271, -111]}, "c": {"300 K": [-514, -317, -138, -32], "600 K": [-604, -407, -216, -60], "900 K": [-653, -455, -260, -83]}}, "conductivity_over_relaxation_time_1e18_per_ohm_m_s": {"300 K": [0.055, 0.55, 5.5, 50], "600 K": [0.054, 0.54, 5.3, 49], "900 K": [0.052, 0.52, 5.2, 48]}, "conductivity_over_relaxation_time_by_axis_1e18_per_ohm_m_s": {"a": {"300 K": [0.059, 0.59, 5.8, 54], "600 K": [0.057, 0.57, 5.7, 54], "900 K": [0.056, 0.56, 5.6, 53]}, "c": {"300 K": [0.049, 0.49, 4.8, 43], "600 K": [0.047, 0.47, 4.6, 41], "900 K": [0.045, 0.45, 4.4, 38]}}, "fermi_level_above_the_conduction_band_bottom_eV": {"300 K": [-0.09, -0.03, 0.06, 0.29], "600 K": [-0.24, -0.11, 0.02, 0.28], "900 K": [-0.4, -0.22, -0.03, 0.26]}, "conductivity_mass_in_electron_masses": {"300 K": [0.51, 0.51, 0.52, 0.56], "600 K": [0.52, 0.52, 0.53, 0.57], "900 K": [0.54, 0.54, 0.54, 0.59]}, "seebeck_mass_in_electron_masses": {"300 K": [1.2, 1.2, 1.2, 1.2], "600 K": [1.2, 1.2, 1.2, 1.2], "900 K": [1.2, 1.2, 1.2, 1.2]}, "highest_power_factor_over_relaxation_time_1e10_W_per_m_K2_s": {"300 K": 11, "600 K": 30, "900 K": 54}, "doping_at_that_power_factor_per_cm3": {"300 K": 1e+20, "600 K": 3e+20, "900 K": 6e+20}, "seebeck_coefficient_at_that_power_factor_microvolt_per_K": {"300 K": -129, "600 K": -130, "900 K": -136}, "gap_of_these_bands_eV": 3.06}, "ground_state": {"method": "r²SCAN+rVV10", "program": "our DFT code", "energy_above_hull_meV_per_atom": 0, "magnetic_order_without_4f_moments": "none"}, "notes_on_the_results": {"notes": ["The bands are r²SCAN's, corrected by a fit to HSE06's own levels at 58 k-points. Near the edges the fit misses a point that is left out of it by about 1 meV, on average.", "The bands have a gap of 3.06 eV, against a gap of 2.52 eV in r²SCAN. The 4f electrons of Sm are held in the core. That leaves out their moments, which would scatter the carriers, and their levels, which may lie in the gap and trap them.", "These bands leave out spin–orbit coupling, which our DFT code can't give with the PAW files that we made to hold 4f in the core. It would change the coefficient wherever it splits or moves a band's edge. In VASP's r²SCAN, the bands have a gap of 2.47 eV with it, and a gap of 2.53 eV without.", "The sums count the calculated bands' states within 1.2 eV of the band edges, with BoltzTraP2's limit on the Fermi function's argument (fd._FD_XMAX) set to 60. For the second set, our script finds the mean squared velocity at each energy in bins of 0.005 meV, on up to eight randomly shifted k-meshes.", "BoltzTraP2 interpolated the bands from 175 k-points that symmetry leaves distinct, and misses further points near the edges by about 6 meV. The crystal's lattice planes lie up to 16.1 Å apart, so each k-point near a band edge was put on a line of 12 across the zone, at right angles to those planes. As a check, the sums were repeated with lines of half as many, and with a Fourier series that is smoother from one line to the next, each time with other random shifts. That changes the given tables of Seebeck coefficients and conductivities by 5% or less, with a coefficient's size taken as at least 86 μV/K and at most 500."]}, "run_times": {"this_property": ["Our DFT code, r²SCAN single point, 2 runs (8 atoms): 10 s (243 k-points) and 11 s (72 k-points) on 4 vCPUs (Intel Xeon).", "Our DFT code, r²SCAN single point with band energies, 6 runs (8 atoms, 72 k-points): from 9 s (bands at 8 k-points) to 19 s (bands at 71 k-points) on 4 vCPUs (Intel Xeon), summing to 73 s.", "Gaussian-process model of a hybrid's correction to the bands, 3 runs: 1 to 2 s each on 4 vCPUs (AMD EPYC), summing to 5 s.", "Our DFT code, HSE06 single point with band energies, 2 runs (8 atoms, 50 k-points, light settings): 97 s (bands at 20 k-points) and 2.3 min (bands at 28 k-points) on 16 vCPUs (AMD EPYC).", "Our DFT code, r²SCAN single point with band energies (8 atoms, 72 k-points, bands at 114 k-points): 11 s on 16 vCPUs (Intel Xeon).", "BoltzTraP2, band interpolation and Boltzmann transport, 3 runs (8 atoms, 8 bands): from 11 s to 16 s (both of those: 175 irreducible k-points) on 4 vCPUs (AMD EPYC), summing to 41 s.", "Together these used 75 vCPU-minutes."]}}